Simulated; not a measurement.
{"formula": "CsMo3S3", "space_group": "P6_3/m", "property": "relaxed structure and formation energy", "method": {"name": "r²SCAN", "program": "dft", "known_error": "On compounds other than oxides and halides in our tests, it missed measured formation enthalpies by 0.06 eV per atom and volumes by 1.6% on average. Its competing phases and elements may have used any of our builds. Put on one zero, their energies agreed within 0.13 meV per atom in nine of ten, but about one magnetic run in fifty ended in another state."}, "notes": ["A learned potential took the relaxation's first steps, and DFT finished it. No distortion of lower symmetry was looked for, except any that an order of spins or orbitals brings, so the crystal may be unstable against one.", "The hull is built from a list of measured and predicted phases of these elements, in the same method. Most of those were relaxed by a learned potential and then loosely by DFT, which in a few left the potential's cell as it was.", "In our tests the cohesive energies of 22 transition metals missed by 0.4 eV per atom on average, and a compound carries its elements' errors in proportion.", "The formation energy is relative to bcc Cs, bcc Mo and orthorhombic S₈.", "Our list of phases has no other structure of this formula, so none was compared."], "caution": "Some of these results are doubtful; see the notes after them.", "structure": {"cell": {"a": 9.414, "c": 4.426}, "sites": [["Cs", "2c", "1/3", "2/3", 0.25], ["Mo", "6h", 0.0249, 0.1728, 0.25], ["S", "6h", 0.3276, 0.2786, 0.25]], "relaxed_in": "r²SCAN", "before_relaxation": {"source": "a calculated one from the Materials Project", "space_group": "P6_3/m", "cell": {"a": 9.423, "c": 4.431}, "sites": [["Cs", "2c", "1/3", "2/3", 0.25], ["Mo", "6h", 0.0228, 0.172, 0.25], ["S", "6h", 0.3258, 0.2806, 0.25]]}}, "values": {"formation_energy_eV_per_atom": -0.976, "energy_above_hull_meV_per_atom": 0, "cohesive_energy_eV_per_atom": 4.75, "band_gap_eV": 0.0, "states_at_fermi_level_per_eV_per_atom": 0.008, "unenhanced_sommerfeld_coefficient_mJ_per_K2_per_mol_of_atoms": 0.019, "density_g_per_cm3": 5.05, "volume_Å3_per_atom": 24.27, "magnetic_order": "none", "dimensions_of_bonding": 3, "is_polar": false, "nearest_neighbours_Å": {"Mo–S": 2.49, "Cs–S": 3.63}, "neighbours": {"Cs": "9 S (3 at 3.63 and 6 at 3.70 Å)", "Mo": "4 S (1 at 2.49, 1 at 2.50 and 2 at 2.60 Å) and 6 Mo (2 at 2.64 and 4 at 2.69 Å)", "S": "4 Mo (1 at 2.49, 1 at 2.50 and 2 at 2.60 Å) and 3 Cs (1 at 3.63 and 2 at 3.70 Å)"}, "lowest_mixture_of_other_formulas": [{"formula": "Cs3Mo12S13", "space_group": "R-3", "share_of_atoms": 0.8, "formation_energy_eV_per_atom": -0.941, "structure_is_by_analogy": true}, {"formula": "Cs3MoS3", "space_group": "C2/m", "share_of_atoms": 0.133, "formation_energy_eV_per_atom": -1.192, "structure_is_by_analogy": true}, {"formula": "Mo", "share_of_atoms": 0.067}], "energy_above_that_mixture_meV_per_atom": -64}, "notes_on_the_results": {"notes": ["The states at the Fermi level are averaged over about 0.1 eV. The mesh of k-points doesn't resolve so few, so they and the Sommerfeld coefficient are only rough.", "Through its 4 S, Mo shares edges with 4 Mo, and corners with 4 Mo (Mo–S–Mo 64 to 117°). That count leaves out Cs.", "The relaxed crystal is itself among the listed phases, one from the Materials Project, and the Materials Project or the COD lists a sample in its space group.", "No moments survive from a start with parallel spins.", "Any gap is under 0.05 eV, as the valence and conduction bands touch or nearly do.", "Its bands, in r²SCAN, touch or overlap only slightly, and that functional can close a real gap."]}, "run_times": {"relaxation_and_ground_state": ["r²SCAN single point, 2 runs (14 atoms): 13 s (144 k-points) and 18 s (45 k-points, spin-polarised) on 4 vCPUs (AMD EPYC).", "r²SCAN relaxation (14 atoms, 45 k-points, 5 steps): 17 s on 4 vCPUs (AMD EPYC).", "r²SCAN single point with band energies, 2 runs (14 atoms, 112 k-points): 9 s (bands at 58 k-points) and 12 s (bands at 287 k-points) on 16 vCPUs (AMD EPYC).", "r²SCAN single point with band energies (14 atoms, 112 k-points, bands at 8 k-points): 17 s on 4 vCPUs (AMD EPYC).", "Together these used 9.9 vCPU-minutes."]}}